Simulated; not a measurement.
{"formula": "Mo8Fe", "space_group": "I4/mmm", "property": "relaxed structure and formation energy", "method": {"name": "r²SCAN", "program": "dft", "known_error": "On magnetic metals in our tests, it missed measured formation enthalpies by 0.08 eV per atom and volumes by 2% on average. Its competing phases and elements may have used any of our builds. Put on one zero, their energies agreed within 0.13 meV per atom in nine of ten, but about one magnetic run in fifty ended in another state."}, "notes": ["A learned potential took the relaxation's first steps, and DFT finished it. No distortion of lower symmetry was looked for, except any that an order of spins or orbitals brings, so the crystal may be unstable against one.", "The hull is built from a list of measured and predicted phases of these elements, in the same method. Most of those were relaxed by a learned potential and then loosely by DFT, which in a few left the potential's cell as it was.", "In our tests the cohesive energies of 22 transition metals missed by 0.4 eV per atom on average, and a compound carries its elements' errors in proportion.", "The states at the Fermi level are averaged over about 0.1 eV.", "A label such as Mo1 counts that element's sites, in the structure's order.", "The formation energy is relative to bcc Mo and ferromagnetic bcc Fe.", "Our list of phases has no other structure of this formula, so none was compared.", "r²SCAN puts the magnetic metals Cr, Fe and Co too low in energy beside many of their compounds, so one that has been made can seem unstable, most of all where that element is among its competing phases. In our tests, the formation energies of CoSb, Co₂P, Zr₂Co, HfCo₂, FeGe, FeSi and Cr₃Si lay about 0.1 to 0.2 eV per atom above measured ones, but those of Pt's alloys with Cr or Fe (CrPt₃, FePt, FePt₃ and Fe₃Pt) lay about as far below.", "r²SCAN can give a metal moments that are too large, or that the real one lacks, and can choose the wrong order."], "structure": {"cell": {"a": 9.352, "c": 3.148}, "sites": [["Mo", "8h", 0.3346, 0.3346, 0], ["Mo", "8i", 0.3304, 0, 0], ["Fe", "2a", 0, 0, 0]], "relaxed_in": "r²SCAN", "before_relaxation": {"source": "a calculated one from the Alexandria database", "space_group": "I4/mmm", "cell": {"a": 9.391, "c": 3.16}, "sites": [["Mo", "8h", 0.3354, 0.3354, 0], ["Mo", "8i", 0.3305, 0, 0], ["Fe", "2a", 0, 0, 0]]}}, "values": {"formation_energy_eV_per_atom": 0.071, "energy_above_hull_meV_per_atom": 71, "cohesive_energy_eV_per_atom": 5.45, "band_gap_eV": 0.0, "states_at_fermi_level_per_eV_per_atom": 0.51, "unenhanced_sommerfeld_coefficient_mJ_per_K2_per_mol_of_atoms": 1.2, "density_g_per_cm3": 9.93, "volume_Å3_per_atom": 15.3, "magnetic_order": "antiferromagnetic", "kind_of_order_is_decided_in_this_method": true, "net_moment_μB_per_formula_unit": 0.0, "dimensions_of_bonding": 3, "is_polar": false, "nearest_neighbours_Å": {"Mo–Mo": 2.69, "Mo–Fe": 2.7}, "neighbours": {"Mo1": "12 Mo (6 at 2.69 to 2.74 and 6 at 3.09 to 3.15 Å) and 2 Fe at 2.70 Å", "Mo2": "13 Mo (8 at 2.69 to 2.74 and 5 at 3.13 to 3.17 Å) and 1 Fe at 3.09 Å", "Fe": "12 Mo (8 at 2.70 and 4 at 3.09 Å) and 2 Fe at 3.15 Å"}, "lowest_mixture_of_other_formulas": [{"formula": "Mo", "share_of_atoms": 0.889}, {"formula": "Fe", "share_of_atoms": 0.111}], "energy_above_that_mixture_meV_per_atom": 71}, "run_times": {"relaxation_and_ground_state": ["The learned potential PET-OMat, first guess at the structure, which DFT may not use (9 atoms): 7 s on 4 vCPUs (Intel Xeon).", "r²SCAN single point, 6 runs (9 atoms): from 8 s (375 k-points, light settings) to 28 s (648 k-points, spin-polarised) on 4 vCPUs, summing to 1.7 min.", "r²SCAN single point, 7 runs (spin-polarised): from 12 s (18 atoms, 162 k-points, light settings) to 94 s (36 atoms, 192 k-points, light settings) on 16 vCPUs, summing to 4.3 min.", "r²SCAN relaxation, 2 runs (spin-polarised): 13 s (9 atoms, 375 k-points, 7 steps) and 16 s (18 atoms, 144 k-points, 5 steps) on 16 vCPUs (AMD EPYC).", "r²SCAN single point with band energies (18 atoms, 324 k-points, bands at 108 k-points, spin-polarised): 34 s on 16 vCPUs (AMD EPYC).", "Together these used 93 vCPU-minutes."]}}